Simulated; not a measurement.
{"material": "amorphous SiO₂/largely crystalline HfO₂ with an oxide layer of 75% Ta and 25% Ba", "family": "dipole layers between amorphous silica and largely crystalline hafnia", "design": {"dopant": "Ta", "codopant": "Ba", "share": 25}, "added_cations_1e14_per_cm2": {"Ba": 1.81, "Ta": 5.44}, "method": "Learned potentials made this structure. NEP89 quenched the two films, and PET-MAD relaxed them, and then, with every mass set to 25 u, melted the middle of the stack at 5000 K, held it at 3200 K for 4.5 ps, cooled it to 1400 K in 9 ps and then to 100 K, and relaxed it. r²SCAN at 500 eV (PAW, Γ point, dipole correction) then relaxed it for up to 12 steps, towards 0.12 eV/Å. Atoms tagged 0 stayed where the potentials put them, and those tagged 2 moved as one body. The undoped stacks' and crystalline oxides' values were calculated beforehand in the DFT code, with the same PAW files. A threshold shift is the vacuum step of a blank, which is the same stack with a layer of HfO₂, less this stack's.", "check_against_measurements": "This method missed its check: for six elements, differences between mean shifts were 0.32 V off, where 0.25 was allowed and predicting no change gives 0.44. That supports a large change's direction, and not its size. The other quantities are unchecked. No measured shift was compared for Ba.", "limits": "There is no silicon channel, gate metal or fixed charge, and the layer was put at the interface by hand. The potentials have no explicit long-range electrostatics. PET-MAD's energies favour large dipoles more than r²SCAN's do, so it probably exaggerates differences between layers. The slab's free faces can set its gap. The melt's height is fixed by an assumed volume for each oxide, which the added thickness mostly repeats.", "note": "This is one small glass. Its step scatters from glass to glass by 0.6 to 1.2 V, depending on the layer, so only the mean of many is a prediction. A state's shares are as the DFT code divides it among the atoms, and another division would give other shares.", "zero_of_the_shifts": "The blank only adds HfO₂ to HfO₂, which should shift nothing, yet its vacuum step lies 0.26 ± 0.05 V from that of the stack with no layer, for an unknown cause. So the zero of these shifts is unsure by about that much, and those from the blank were mostly more negative than the measured ones.", "threshold_shift_of_all_cells_V": {"mean": -0.51, "standard_error": 0.082, "cells": 127, "mean_from_the_stack_with_no_layer": -0.246}, "r2SCAN": {"vacuum_step_hafnia_less_silica_eV": -0.104, "slab_gap_eV": 3.654, "highest_filled_state_shares": {"O": 0.94, "Si": 0.0, "Hf": 0.06, "Ba": 0.0, "Ta": 0.0}, "lowest_empty_state_shares": {"O": 0.34, "Si": 0.01, "Hf": 0.04, "Ba": 0.01, "Ta": 0.6}, "threshold_shift_V": -1.801, "largest_force_left_eV_per_angstrom": 0.071, "dopants": {"Ba": {"effective_coordination_number": 5.93, "oxygen_bond_angstrom": 2.783, "share_of_its_oxygens_on_Si": 0.36, "share_of_its_oxygens_on_Hf": 0.5}, "Ta": {"effective_coordination_number": 5.03, "oxygen_bond_angstrom": 1.948, "share_of_its_oxygens_on_Si": 0.2, "share_of_its_oxygens_on_Hf": 0.6}}, "Si_O_Si_bridges": 44, "oxygens_on_one_Si": 7, "O_O_bonds": 0}, "structure_from_the_learned_potentials": {"cell_angstrom": [10.5, 10.5, 30.0], "elements": "O O O O O Si O Si O O O O Si O Si O Si O Si O O O O Si O Si Si Si O Si O O O Si O Si Si O Si Si O O Si O O Si O Si O O O O O O O Si Si O O O O Si O O O O O O Si O O Si O Hf O O O O Hf Hf O O Hf O O Hf O O Hf O Hf O O O O O Hf O Hf O O O O O O O Hf O O O Hf Hf Hf O O Hf O Hf Hf O O O Hf Hf Hf O O O O O O Hf Hf Hf O O Hf O O O O O O Hf O Ba O O O O Ta Ta Ta Ta O O O O O O O O O O O O Ta Ba Ta", "tags": "0001011101010110011000000001011011100000001011011100110001011111101111011222212112112211212122221211222212212112211212122211112221121112111112121111111111111111111111111", "positions_angstrom": [[1.98, 3.914, 8.016], [7.871, 2.614, 8.134], [5.545, 5.747, 6.638], [4.691, 7.572, 9.944], [4.013, 0.08, 6.058], [1.674, 1.471, 12.16], [2.733, 7.083, 11.506], [0.646, 4.429, 11.822], [9.98, 6.447, 5.256], [0.519, 1.859, 15.238], [4.756, 4.007, 8.405], [5.658, 0.616, 12.523], [0.583, 4.335, 8.745], [6.462, 9.386, 10.498], [3.747, 8.228, 11.067], [0.914, 9.46, 8.995], [7.845, 2.907, 6.519], [0.89, 2.887, 12.164], [2.096, 10.441, 9.575], [8.814, 4.104, 5.997], [8.344, 1.584, 5.683], [6.611, 7.559, 8.315], [1.002, 4.284, 5.602], [5.262, 9.753, 6.674], [1.362, 9.98, 6.481], [8.335, 0.04, 6.206], [10.143, 5.045, 6.096], [0.235, 0.419, 14.557], [5.351, 8.254, 6.05], [5.301, 4.54, 12.362], [0.8, 0.426, 13.028], [2.798, 0.661, 8.309], [9.561, 4.723, 12.223], [6.034, 9.614, 12.073], [3.16, 1.553, 12.815], [9.176, 7.733, 5.894], [5.084, 4.227, 6.836], [10.095, 8.07, 7.191], [2.203, 3.553, 6.428], [0.196, 9.522, 7.546], [6.27, 3.27, 6.268], [4.989, 9.603, 8.261], [4.7, 1.633, 13.364], [9.394, 0.018, 7.461], [8.288, 2.728, 10.93], [4.649, 3.265, 9.787], [2.123, 1.965, 6.123], [2.865, 6.276, 12.894], [1.04, 9.671, 15.298], [4.633, 1.796, 10.134], [6.756, 10.362, 6.545], [8.835, 9.25, 5.277], [9.573, 8.091, 16.099], [4.675, 8.71, 12.327], [10.26, 2.956, 8.918], [2.582, 0.539, 6.71], [6.294, 7.138, 6.767], [3.043, 9.519, 10.473], [7.734, 7.048, 6.086], [4.37, 5.649, 13.102], [8.368, 4.759, 9.773], [8.221, 4.357, 11.364], [6.916, 4.864, 12.186], [1.693, 5.176, 12.785], [1.588, 1.066, 10.602], [10.331, 5.324, 7.699], [4.666, 4.444, 10.87], [0.867, 4.864, 10.261], [8.703, 3.153, 9.376], [5.269, 3.142, 13.126], [3.7, 4.014, 6.019], [5.76, 8.573, 9.253], [3.215, 2.336, 19.398], [1.758, 7.28, 23.216], [5.256, 0.597, 24.744], [0.008, 0.911, 22.918], [5.255, 3.404, 24.682], [1.57, 7.605, 16.667], [8.759, 2.03, 23.211], [7.082, 3.052, 20.45], [3.384, 7.967, 18.644], [1.756, 0.598, 24.739], [3.646, 3.956, 20.518], [10.157, 3.871, 16.738], [5.259, 8.658, 24.69], [5.259, 7.282, 23.221], [3.817, 5.289, 19.015], [0.462, 2.651, 18.865], [3.509, 9.946, 24.316], [1.803, 7.723, 21.089], [0.01, 9.948, 24.314], [5.304, 9.955, 20.839], [3.507, 0.912, 22.924], [8.758, 5.845, 24.741], [5.253, 5.844, 24.744], [7.012, 8.69, 22.739], [1.302, 2.77, 16.961], [0.008, 6.164, 22.922], [0.038, 3.561, 20.62], [1.737, 4.592, 20.701], [1.756, 5.844, 24.737], [3.507, 6.165, 22.921], [1.754, 3.405, 24.677], [7.007, 6.165, 22.929], [5.728, 4.676, 20.715], [3.501, 3.434, 22.727], [0.005, 4.694, 24.306], [8.836, 2.335, 21.128], [0.007, 8.685, 22.736], [5.983, 4.163, 15.978], [10.358, 8.294, 20.514], [3.504, 4.694, 24.308], [5.256, 2.03, 23.215], [8.443, 7.429, 20.996], [3.156, 10.346, 19.909], [7.009, 9.948, 24.32], [5.371, 7.369, 21.033], [1.756, 2.029, 23.208], [7.308, 9.497, 20.707], [1.761, 8.656, 24.685], [8.756, 3.406, 24.68], [0.003, 3.436, 22.723], [0.363, 9.253, 17.419], [3.684, 8.524, 20.586], [1.567, 0.984, 19.501], [5.09, 0.567, 17.588], [7.006, 3.439, 22.729], [7.008, 0.915, 22.93], [8.759, 8.657, 24.693], [7.175, 1.788, 16.69], [4.843, 1.353, 14.946], [7.006, 4.695, 24.313], [6.905, 6.173, 20.2], [4.833, 0.993, 19.593], [8.352, 4.65, 20.053], [8.762, 0.598, 24.741], [10.265, 5.89, 17.065], [1.31, 2.016, 21.181], [5.221, 2.273, 21.133], [6.414, 6.372, 18.306], [1.521, 0.692, 17.458], [3.516, 8.688, 22.734], [10.23, 7.393, 18.621], [8.759, 7.284, 23.222], [9.195, 9.915, 20.774], [4.108, 9.37, 15.858], [7.178, 9.087, 13.079], [8.284, 5.521, 16.683], [3.376, 2.921, 16.663], [7.05, 0.989, 19.537], [8.156, 8.767, 14.688], [0.65, 7.645, 14.745], [6.486, 5.954, 16.486], [3.108, 6.352, 17.707], [7.002, 7.192, 15.109], [9.759, 8.095, 13.581], [4.446, 6.528, 16.4], [0.168, 5.908, 15.072], [9.238, 10.454, 17.538], [2.457, 7.344, 14.04], [7.102, 9.038, 18.788], [7.017, 9.611, 16.01], [5.654, 2.952, 18.578], [1.652, 5.084, 17.468], [9.151, 0.044, 14.593], [0.777, 9.623, 19.338], [7.407, 0.111, 17.649], [8.572, 3.159, 15.044], [5.215, 2.503, 16.785]]}, "structure_after_r2SCAN": {"cell_angstrom": [10.5, 10.5, 30.0], "elements": "O O O O O Si O Si O O O O Si O Si O Si O Si O O O O Si O Si Si Si O Si O O O Si O Si Si O Si Si O O Si O O Si O Si O O O O O O O Si Si O O O O Si O O O O O O Si O O Si O Hf O O O O Hf Hf O O Hf O O Hf O O Hf O Hf O O O O O Hf O Hf O O O O O O O Hf O O O Hf Hf Hf O O Hf O Hf Hf O O O Hf Hf Hf O O O O O O Hf Hf Hf O O Hf O O O O O O Hf O Ba O O O O Ta Ta Ta Ta O O O O O O O O O O O O Ta Ba Ta", "tags": "0001011101010110011000000001011011100000001011011100110001011111101111011222212112112211212122221211222212212112211212122211112221121112111112121111111111111111111111111", "positions_angstrom": [[1.98, 3.914, 8.016], [7.871, 2.614, 8.134], [5.545, 5.747, 6.638], [4.633, 7.528, 9.882], [4.013, 0.08, 6.058], [1.592, 1.378, 12.185], [2.708, 6.985, 11.494], [0.599, 4.342, 11.827], [9.98, 6.447, 5.256], [0.427, 1.589, 15.251], [4.756, 4.007, 8.405], [5.585, 0.511, 12.5], [0.583, 4.335, 8.745], [6.423, 9.307, 10.512], [3.701, 8.143, 11.043], [0.914, 9.46, 8.995], [7.845, 2.907, 6.519], [0.803, 2.793, 12.176], [2.106, 10.422, 9.58], [8.814, 4.104, 5.997], [8.344, 1.584, 5.683], [6.611, 7.559, 8.315], [1.002, 4.284, 5.602], [5.262, 9.753, 6.674], [1.362, 9.98, 6.481], [8.335, 0.04, 6.206], [10.143, 5.045, 6.096], [0.145, 0.163, 14.538], [5.351, 8.254, 6.05], [5.247, 4.398, 12.38], [0.734, 0.287, 13.01], [2.798, 0.661, 8.309], [9.526, 4.675, 12.21], [5.983, 9.506, 12.087], [3.09, 1.473, 12.807], [9.176, 7.733, 5.894], [5.084, 4.227, 6.836], [10.095, 8.07, 7.191], [2.203, 3.553, 6.428], [0.196, 9.522, 7.546], [6.27, 3.27, 6.268], [4.989, 9.603, 8.261], [4.625, 1.498, 13.374], [9.394, 0.018, 7.461], [8.287, 2.673, 10.916], [4.671, 3.169, 9.743], [2.123, 1.965, 6.123], [2.832, 6.174, 12.886], [0.932, 9.399, 15.255], [4.74, 1.679, 9.982], [6.756, 10.362, 6.545], [8.835, 9.25, 5.277], [9.45, 7.827, 16.061], [4.624, 8.596, 12.309], [10.26, 2.956, 8.918], [2.582, 0.539, 6.71], [6.294, 7.138, 6.767], [3.022, 9.458, 10.464], [7.734, 7.048, 6.086], [4.33, 5.534, 13.093], [8.336, 4.726, 9.784], [8.188, 4.297, 11.374], [6.854, 4.738, 12.179], [1.669, 5.07, 12.772], [1.58, 1.031, 10.606], [10.331, 5.324, 7.699], [4.599, 4.275, 10.894], [0.854, 4.818, 10.274], [8.703, 3.134, 9.383], [5.217, 3.009, 13.16], [3.7, 4.014, 6.019], [5.726, 8.544, 9.253], [2.999, 1.946, 19.4], [1.517, 6.81, 23.218], [5.015, 0.127, 24.746], [-0.233, 0.44, 22.92], [5.014, 2.934, 24.684], [1.406, 7.3, 16.662], [8.518, 1.56, 23.213], [6.854, 2.618, 20.492], [3.186, 7.591, 18.658], [1.515, 0.127, 24.741], [3.433, 3.543, 20.541], [9.998, 3.553, 16.764], [5.018, 8.187, 24.692], [5.018, 6.811, 23.223], [3.618, 4.914, 19.031], [0.269, 2.282, 18.87], [3.268, 9.476, 24.318], [1.568, 7.312, 21.081], [-0.232, 9.478, 24.316], [5.061, 9.566, 20.874], [3.266, 0.442, 22.926], [8.517, 5.375, 24.743], [5.012, 5.374, 24.746], [6.771, 8.219, 22.741], [1.146, 2.46, 16.999], [-0.234, 5.694, 22.924], [-0.204, 3.142, 20.639], [1.516, 4.153, 20.726], [1.515, 5.374, 24.739], [3.266, 5.694, 22.923], [1.513, 2.934, 24.679], [6.766, 5.695, 22.931], [5.494, 4.26, 20.766], [3.26, 2.964, 22.729], [-0.236, 4.223, 24.308], [8.612, 1.894, 21.131], [-0.234, 8.214, 22.738], [5.842, 3.838, 15.998], [10.123, 7.881, 20.502], [3.263, 4.224, 24.31], [5.015, 1.56, 23.217], [8.208, 6.964, 20.98], [2.94, 9.938, 19.882], [6.768, 9.477, 24.322], [5.175, 6.985, 21.002], [1.515, 1.559, 23.21], [7.02, 8.994, 20.713], [1.52, 8.185, 24.687], [8.515, 2.936, 24.682], [-0.238, 2.965, 22.725], [0.224, 8.954, 17.424], [3.455, 8.136, 20.607], [1.36, 0.6, 19.51], [4.892, 0.232, 17.564], [6.765, 2.968, 22.731], [6.767, 0.445, 22.932], [8.518, 8.186, 24.695], [7.01, 1.459, 16.772], [4.759, 1.139, 14.932], [6.765, 4.225, 24.315], [6.682, 5.72, 20.205], [4.606, 0.587, 19.589], [8.124, 4.21, 20.078], [8.521, 0.128, 24.743], [10.128, 5.569, 17.024], [1.062, 1.572, 21.189], [4.97, 1.852, 21.135], [6.289, 5.917, 18.284], [1.319, 0.328, 17.466], [3.275, 8.218, 22.736], [10.041, 7.003, 18.604], [8.518, 6.813, 23.224], [8.892, 9.449, 20.774], [4.018, 9.023, 15.803], [7.098, 8.937, 13.082], [8.164, 5.225, 16.56], [3.219, 2.591, 16.688], [6.811, 0.592, 19.556], [8.038, 8.486, 14.699], [0.537, 7.377, 14.73], [6.356, 5.625, 16.449], [2.971, 5.993, 17.706], [6.866, 6.932, 15.072], [9.639, 7.823, 13.574], [4.328, 6.208, 16.408], [0.091, 5.628, 15.038], [9.05, 10.081, 17.601], [2.4, 7.205, 14.049], [6.804, 8.658, 18.746], [6.898, 9.341, 15.991], [5.446, 2.6, 18.622], [1.514, 4.75, 17.413], [9.062, -0.203, 14.585], [0.535, 9.258, 19.371], [7.226, -0.239, 17.702], [8.404, 2.751, 15.099], [5.054, 2.176, 16.823]]}, "run_times": ["melt and quench of 2 cells with the learned potential PET-MAD, 64 runs (169 atoms): 2,035 to 5,130 s each on 4 vCPUs (AMD EPYC, Intel Xeon).", "r²SCAN relaxation, 128 runs (169 atoms): 124 to 1,449 s each on 16 vCPUs (AMD EPYC, Intel Xeon).", "HSE06 single point, 4 runs (169 atoms): 440 to 736 s each on 16 vCPUs (AMD EPYC, Intel Xeon)."]}